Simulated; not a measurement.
{"formula": "BaSc(AsO4)2", "space_group": "C2/m", "property": "band gap", "method": {"name": "HSE06, without phonons or spin–orbit coupling", "program": "dft", "known_error": "We have no test on such magnets, and in our tests on 44 magnetic insulators of 3d metals HSE06 missed the measured gap by 0.7 eV on average."}, "notes": ["The least direct gap is taken within one spin.", "Coordinates of k are in the reciprocal axes of the conventional cell.", "The remaining notes are on the crystal's structure and ground state.", "r²SCAN can choose the wrong magnetic order, or give one to a crystal that really has none."], "caution": "The crystal's structure or ground state is in some doubt; see the notes after the results.", "structure": {"cell": {"a": 9.549, "b": 5.579, "c": 7.271, "beta": 96.62}, "sites": [["Ba", "2a", 0, 0, 0], ["Sc", "2c", 0, 0, 0.5], ["As", "4i", 0.3454, 0, 0.7426], ["O", "4i", 0.169, 0, 0.7116], ["O", "4i", 0.3813, 0, 0.9819], ["O", "8j", 0.0875, 0.2477, 0.3335]], "relaxed_in": "r²SCAN", "starting_structure": "a calculated one from the Alexandria database"}, "values": {"band_gap_eV": 2.56, "gap_type": "indirect", "valence_top_at": "Γ", "conduction_bottom_at": "zone-boundary point k = (1, 0, −0.5)", "least_direct_gap_eV": 2.88, "least_direct_gap_at": "zone-boundary point k = (0, 0, 0.5)", "sizes_of_the_largest_moments_within_atomic_spheres_μB": {"O": 0.41}}, "ground_state": {"method": "r²SCAN", "program": "dft", "energy_above_hull_meV_per_atom": 98, "band_gap_eV": 1.23, "magnetic_order": "ferromagnetic", "kind_of_order_is_decided_in_this_method": false}, "notes_on_the_results": {"notes": ["Both edges belong to the minority spin.", "The remaining notes are on the crystal's structure and ground state.", "The crystal's relaxation began in space group P-3m1 with 12 atoms in the primitive cell, and didn't keep that symmetry.", "The magnetic order is undecided, since the lowest states are too close to rank with confidence.", "The gap depends on the order: in r²SCAN and on the same k-points, another state, with opposed spins and no net moment, has a gap that is 0.08 eV wider."]}, "run_times": {"this_property": ["HSE06 single point with band energies (12 atoms, 36 k-points, bands at 3 k-points, spin-polarised): 20 s on 16 vCPUs (Intel Xeon)."]}}